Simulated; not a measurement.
{"material": "amorphous ZrSiO₄", "defect": "interstitial B", "method": "These results are calculated by density functional theory, in the hybrid HSE06 unless a key names another functional. The film is modelled by 6 periodic cells, with no surface, which were chosen from 8 for a low energy, a wide gap and few dangling bonds. First the learned potential PET-MAD-S 1.6 quenched them from the melt at about 70 K/ps, with springs to keep hot anions from pairing. r²SCAN then aged each by keeping whichever of over 100 local disturbances lowered it, and r²SCAN+rVV10 relaxed it to zero stress. Plain r²SCAN then relaxed its atoms once more. Each site is a random hollow of a cell. The film only relaxes about the defect, and isn't melted or annealed with it, so an impurity that was there during growth may be bonded otherwise. The search can move the defect by a bond or more, and to another place at each charge. Our plane-wave PAW DFT code relaxed each charge at fixed volume and spin, first in r²SCAN (500 eV) from distorted starts and from the neighbouring charges' structures, and then in HSE06 (450 eV) from the best of those, at Γ. Spin–orbit coupling and zero-point motion are left out. Charged cells have Kumagai and Oba's correction, and vertical levels that of Gake et al., both in our own code, with the film's dielectric constants from perturbation theory in r²SCAN, at Γ in one to three of its cells.", "known_error": "In our tests, mostly on vacancies, H and main-group guests in oxides and nitrides, a site's thermodynamic level in HSE06 moved by 0.05 eV in VASP at the same structures (root mean square), by 0.2 in a cell four times as large, and by 0.2 with 60% more starts, which moved a mean of six sites by 0.1. Most hardly moved, and a few by 1 eV or more. Those starts moved HSE06's vertical levels by 0.4 eV, and formation energies in both HSE06 and r²SCAN by 0.2, apart from two sites in Si₃N₄. Where we compared them, HSE06's gaps of such cells lay from about 1.5 eV under measured ones (SiO₂ and AlN) to about 1 over (Nb₂O₅), so whether a level near an edge is in a real film's gap isn't settled.", "check_against_measurements": "In HSE06, eleven vertical levels in amorphous oxides were 0.9 eV from measured absorption, photoemission and detrapping energies (root mean square), which misses our bar of 0.6, though an absorption also has the attraction that these leave out. The error in a change was 1.2 eV, against 2.1 for predicting none. HSE06's thermodynamic levels in two silicate glasses failed against redox potentials in melts: under 80% of pairs were in order, and changes were worse than predicting none. A melt compensates each charge and these cells don't, and the errors follow the defect's charge, by about 1 eV for each unit.", "definitions": "A level is the Fermi level at which two relaxed charges are equal in energy, whatever barrier lies between them. A vertical level keeps the atoms of its first charge, and has no attraction between electron and hole. Each method's edges are its own highest filled and lowest empty levels of the same cell with nothing added. They can be tail states, and they and the film's own traps can lie on the miscoordinated atoms that a fast quench leaves. U is the level at which a charge gains an electron less that at which it loses one. It is given only at sites where every carrier is on or beside the defect, and the spin on the B changes in both steps with no bond between anions made or broken, so its mean needn't be the difference of the mean levels. A carrier counts as spread if under about half of it lies in a sphere of 15 atoms' volume. So small a cell can't hold a shallow, hydrogen-like state. A state with no unpaired electron is spin-restricted. Each method has its own state of each charge, which is the lowest that it found, except that one with a spread carrier has to be 0.7 eV lower to count, and one with a carrier trapped elsewhere 0.5 eV. Charges that weren't tried can be lower, as the film itself can trap further carriers. A bond is any contact within 0.45 Å of the covalent radii's sum that no third atom bridges at over 80°. Formation energies have the Fermi level at the method's own valence edge, and exchange atoms with α-rhombohedral B. They leave out what the glass itself gained, where undoing the defect shows a gain. If the B held all the change, its formal valence would be the charge. An atom's spin or share is that in its Voronoi cell.", "charges_tried": ["+3", "+2", "+1"], "site": "6 of 6", "place_angstrom": [0.54, 5.54, 4.68], "the_host_cells_atoms_by_number_of_bonds_in_r2scan": {"O": {"2": 35, "3": 34, "4": 3}, "Si": {"4": 18}, "Zr": {"5": 2, "6": 10, "7": 6}}, "structure_before_relaxing_made_from_the_r2scan_host": {"lattice_angstrom": [[11.493, 0.127, -0.229], [0.129, 11.53, 0.532], [-0.223, 0.533, 11.874]], "positions_angstrom": {"O1": [0.69, 11.19, 5.48], "O2": [3.76, 3.92, 1.26], "O3": [10.2, 10.14, 3.83], "O4": [6.95, 8.45, 7.84], "O5": [6.27, 6.02, 8.61], "O6": [3.19, 11.39, 8.85], "O7": [3.93, 5.15, 7.48], "O8": [8.71, 8.94, 1.39], "O9": [8.44, 11.08, 5.5], "O10": [2.68, 10.1, 6.4], "O11": [10.08, 3.16, 7.82], "O12": [5.23, 7.72, 4.8], "O13": [10.98, 7.57, 9.25], "O14": [10.46, 5.07, 10.06], "O15": [11.54, 8.64, 5.4], "O16": [4.95, 1.86, 7.53], "O17": [3.82, 9.1, 10.24], "O18": [7.54, 11.36, 7.92], "O19": [10.24, 3.72, 0.63], "O20": [3.02, 7.05, 5.9], "O21": [3.48, 1.28, 5.2], "O22": [6.88, 4.84, 4.14], "O23": [6.75, 7.47, 2.42], "O24": [1.28, 9.05, 11.17], "O25": [6.57, 9.98, 9.75], "O26": [8.97, 4.36, 5.8], "O27": [11.13, 8.78, 13.45], "O28": [5.29, 3.03, 3.14], "O29": [2.55, 6.64, 0.9], "O30": [4.29, 5.33, 4.16], "O31": [8.18, 4.93, 10.75], "O32": [4.55, 6.66, 10.72], "O33": [1.39, 9.73, 3.57], "O34": [9.21, 3.63, 3.26], "O35": [4.28, 10.37, 4.34], "O36": [6.21, 10.03, 1.52], "O37": [0.1, 1.9, 9.8], "O38": [2.37, 0.59, 2.05], "O39": [9.17, 9.41, 8.63], "O40": [11.55, 9.71, 7.76], "O41": [2.96, 7.49, 3.36], "O42": [4.43, 7.83, 7.79], "O43": [8.82, 8.46, 5.57], "O44": [0.95, 11.07, 9.72], "O45": [5.23, 10.45, 7.42], "O46": [7.61, 9.39, 3.67], "O47": [5.19, 3.4, 5.66], "O48": [7.07, 6.38, 6.16], "O49": [8.57, 1.82, 6.14], "O50": [11.35, 6.31, 6.96], "O51": [7.18, 7.32, 10.57], "O52": [2.22, 6.84, 8.62], "O53": [2.78, 11.99, 0.08], "O54": [0.15, 0.36, 0.32], "O55": [9.56, 6.41, 0.81], "O56": [5.38, 3.83, 9.91], "O57": [4.55, 0.02, 10.54], "O58": [10.07, 11.45, 10.59], "O59": [1.4, 2.62, 0.62], "O60": [7.43, 3.57, 7.74], "O61": [6.29, 3.94, 0.83], "O62": [5.07, 1.53, 1.05], "O63": [3.18, 9.65, 1.08], "O64": [9.4, 2.46, 10.74], "O65": [1.08, 3.78, 8.33], "O66": [8.83, 6.71, 8.18], "O67": [0.55, 1.43, 7.18], "O68": [9.76, 8.74, 11.14], "O69": [8.99, 6.11, 3.79], "O70": [1.56, 5.66, 10.85], "O71": [0.67, 4.98, 2.42], "O72": [6.17, 1.0, 5.34], "Si73": [4.84, 1.78, 5.86], "Si74": [0.12, 2.5, 8.3], "Si75": [5.39, 4.18, 4.24], "Si76": [7.24, 8.97, 2.07], "Si77": [8.52, 4.61, 4.3], "Si78": [9.54, 4.05, 10.99], "Si79": [10.55, 1.3, 10.58], "Si80": [7.65, 9.83, 8.53], "Si81": [5.1, 3.08, 1.51], "Si82": [3.36, 6.64, 7.47], "Si83": [7.32, 6.81, 7.65], "Si84": [8.76, 3.23, 6.93], "Si85": [0.22, 9.81, 4.7], "Si86": [9.93, 8.02, 0.87], "Si87": [7.61, 0.58, 5.95], "Si88": [3.86, 6.85, 4.49], "Si89": [8.87, 9.81, 4.64], "Si90": [1.6, 1.04, 0.66], "Zr91": [2.65, 11.39, 4.5], "Zr92": [10.99, 9.79, 9.79], "Zr93": [1.9, 8.35, 1.93], "Zr94": [1.38, 11.11, 7.67], "Zr95": [9.2, 6.89, 10.25], "Zr96": [5.49, 4.02, 8.0], "Zr97": [1.93, 4.5, 0.93], "Zr98": [0.52, 5.55, 8.96], "Zr99": [2.58, 10.75, 10.82], "Zr100": [4.62, 11.22, 1.19], "Zr101": [10.51, 8.03, 7.04], "Zr102": [10.24, 4.96, 2.11], "Zr103": [5.49, 8.12, 9.6], "Zr104": [6.39, 4.79, -0.94], "Zr105": [2.58, 7.43, 10.82], "Zr106": [4.42, 9.31, 6.1], "Zr107": [7.33, 7.28, 4.37], "Zr108": [5.13, 11.56, 9.09], "B109": [0.54, 5.54, 4.68]}}, "gap_in_hse06_ev": 5.68, "gap_in_r2scan_ev": 4.44, "levels": [{"charges": "+3/+2", "above_valence_edge_in_hse06_ev": 4.18, "below_conduction_edge_in_hse06_ev": 1.5, "above_valence_edge_in_r2scan_ev": 3.23}, {"charges": "+2/+1", "above_valence_edge_in_hse06_ev": 3.45, "below_conduction_edge_in_hse06_ev": 2.23, "above_valence_edge_in_r2scan_ev": 2.7}, {"charges": "+3/+1", "above_valence_edge_in_hse06_ev": 3.81, "below_conduction_edge_in_hse06_ev": 1.86, "above_valence_edge_in_r2scan_ev": 2.96}], "vertical_levels": [{"from_charge": "+2", "to_charge": "+3", "above_valence_edge_in_hse06_ev": 0.52, "below_conduction_edge_in_hse06_ev": 5.16}, {"from_charge": "+1", "to_charge": "+2", "above_valence_edge_in_hse06_ev": 0.11, "below_conduction_edge_in_hse06_ev": 5.57}], "u_by_charge_in_hse06_ev": {"+2": -0.73}, "states_in_hse06": [{"charge": "+3", "unpaired_electrons": 0, "lowest_of_the_charges_tried_at_fermi_levels": "below 3.81 eV", "formation_energy_in_r2scan_ev": -7.37, "correction_included_in_hse06_ev": 1.58, "bonds_of_the_added_B": "O at 1.34, O at 1.36, O at 1.46 Å", "unpaired_electrons_tried_in_either_method": [0], "starts": {"HSE06": 1, "r²SCAN": 10}, "largest_force_ev_per_angstrom": 0.045, "relaxed_positions_of_atoms_that_moved_over_0.15_angstrom": {"O1": [0.74, 11.03, 5.53], "O3": [10.33, 9.86, 3.89], "O5": [6.34, 5.99, 8.3], "O9": [8.31, 11.24, 4.97], "O11": [10.05, 3.06, 7.62], "O12": [4.81, 7.58, 4.79], "O15": [11.95, 8.4, 5.33], "O18": [7.81, 11.21, 7.58], "O20": [2.5, 6.88, 6.03], "O21": [3.4, 1.2, 5.32], "O22": [6.6, 4.86, 4.2], "O23": [6.49, 7.69, 2.14], "O25": [6.65, 10.08, 9.67], "O26": [8.76, 4.45, 5.79], "O30": [3.98, 5.2, 4.25], "O32": [4.6, 6.67, 10.57], "O34": [9.0, 3.61, 3.27], "O36": [6.42, 10.34, 1.73], "O38": [2.24, 0.69, 2.14], "O39": [9.2, 9.33, 8.77], "O41": [2.44, 7.26, 3.47], "O42": [4.39, 7.82, 7.65], "O43": [9.11, 8.92, 5.98], "O46": [7.75, 9.03, 3.75], "O47": [5.06, 3.33, 5.7], "O48": [7.22, 6.88, 5.9], "O49": [8.51, 1.86, 5.87], "O50": [11.83, 6.65, 6.79], "O52": [2.28, 6.83, 8.77], "O60": [7.39, 3.4, 7.69], "O65": [0.93, 3.89, 8.26], "O69": [8.65, 6.09, 3.62], "O71": [0.5, 4.9, 2.44], "Si75": [5.14, 4.09, 4.28], "Si77": [8.3, 4.62, 4.27], "Si83": [7.38, 6.9, 7.47], "Si84": [8.69, 3.17, 6.8], "Si85": [0.36, 9.71, 4.66], "Si87": [7.62, 0.56, 5.67], "Si88": [3.47, 6.71, 4.5], "Zr98": [0.59, 5.56, 9.16], "Zr101": [10.4, 8.18, 7.28], "Zr102": [10.08, 4.85, 2.07], "Zr106": [4.52, 9.43, 6.08], "Zr107": [6.83, 7.04, 3.98], "B109": [1.08, 7.21, 6.14]}}, {"charge": "+2", "unpaired_electrons": 1, "carriers": "on or beside the defect", "formation_energy_in_r2scan_ev": -4.14, "correction_included_in_hse06_ev": 0.66, "bonds_of_the_added_B": "O at 1.36, O at 1.39 Å", "atoms_with_most_spin": [{"atom": "B109", "spin": 0.79}], "other_minima": [{"uncorrected_energy_over_this_in_hse06_ev": -0.44, "unpaired_electrons": 1, "carriers": "some trapped elsewhere in the film"}], "unpaired_electrons_tried_in_either_method": [1], "starts": {"HSE06": 3, "r²SCAN": 20}, "largest_force_ev_per_angstrom": 0.026, "relaxed_positions_of_atoms_that_moved_over_0.15_angstrom": {"O1": [0.63, 11.02, 5.54], "O3": [10.19, 9.92, 3.9], "O5": [6.33, 6.01, 8.4], "O7": [3.9, 5.13, 7.66], "O9": [8.11, 11.2, 4.93], "O11": [9.93, 2.8, 7.76], "O12": [5.03, 7.84, 4.77], "O15": [11.66, 8.44, 5.41], "O18": [7.76, 11.25, 7.56], "O20": [2.92, 6.74, 5.9], "O21": [3.31, 1.24, 5.35], "O22": [6.97, 4.53, 4.24], "O23": [6.59, 7.44, 2.15], "O25": [6.6, 10.09, 9.64], "O30": [4.75, 5.52, 4.11], "O34": [9.46, 3.61, 3.36], "O36": [6.36, 10.11, 1.75], "O38": [2.08, 0.7, 2.22], "O39": [9.14, 9.37, 8.81], "O41": [2.8, 7.24, 3.36], "O43": [8.99, 8.97, 6.04], "O46": [7.69, 8.88, 3.8], "O47": [4.96, 3.4, 5.67], "O48": [7.22, 6.65, 5.95], "O49": [8.45, 1.87, 5.79], "O50": [11.49, 6.57, 6.72], "O53": [2.77, 11.89, 0.26], "O60": [7.35, 3.46, 7.58], "O63": [3.28, 9.57, 1.17], "O65": [0.77, 3.9, 8.18], "O69": [8.81, 6.04, 3.68], "O72": [6.0, 1.03, 5.33], "Si73": [4.69, 1.76, 5.94], "Si77": [8.66, 4.55, 4.35], "Si83": [7.37, 6.88, 7.51], "Si84": [8.7, 3.11, 6.8], "Si87": [7.51, 0.58, 5.64], "Zr100": [4.72, 11.14, 1.26], "Zr101": [10.34, 8.26, 7.3], "Zr106": [4.48, 9.47, 6.08], "Zr107": [6.81, 6.78, 4.02], "B109": [0.38, 6.94, 5.74]}}, {"charge": "+1", "unpaired_electrons": 0, "carriers": "on or beside the defect", "lowest_of_the_charges_tried_at_fermi_levels": "above 3.81 eV", "formation_energy_in_r2scan_ev": -1.44, "correction_included_in_hse06_ev": 0.25, "bonds_of_the_added_B": "O at 1.38, O at 1.43, Si at 2.10 Å", "other_minima": [{"uncorrected_energy_over_this_in_hse06_ev": 0.15, "unpaired_electrons": 0}], "unpaired_electrons_tried_in_either_method": [0, 2], "starts": {"HSE06": 2, "r²SCAN": 25}, "largest_force_ev_per_angstrom": 0.022, "relaxed_positions_of_atoms_that_moved_over_0.15_angstrom": {"O1": [0.68, 10.96, 5.58], "O2": [3.76, 3.84, 1.45], "O3": [10.38, 9.75, 3.99], "O5": [6.2, 6.07, 8.35], "O7": [3.7, 5.31, 7.38], "O8": [8.92, 9.03, 1.4], "O9": [8.34, 11.22, 4.95], "O11": [9.81, 2.75, 7.9], "O12": [5.45, 8.05, 4.29], "O15": [11.94, 8.33, 5.56], "O18": [7.76, 11.22, 7.53], "O19": [10.08, 3.67, 0.68], "O20": [3.68, 7.24, 5.7], "O22": [7.23, 4.54, 4.24], "O23": [6.93, 7.41, 2.04], "O25": [6.56, 10.1, 9.59], "O26": [9.21, 4.41, 6.01], "O27": [11.25, 8.67, 13.49], "O28": [5.55, 3.0, 3.04], "O30": [5.08, 5.6, 3.93], "O33": [1.55, 9.51, 3.67], "O34": [9.69, 3.6, 3.5], "O36": [6.44, 10.08, 1.68], "O38": [2.07, 0.63, 2.23], "O39": [9.1, 9.33, 8.8], "O41": [3.04, 7.22, 3.2], "O42": [4.17, 7.97, 7.85], "O43": [9.02, 8.89, 6.03], "O46": [7.88, 8.94, 3.72], "O47": [5.07, 3.45, 5.52], "O48": [7.19, 6.63, 5.94], "O49": [8.43, 1.92, 5.85], "O50": [11.63, 6.56, 6.93], "O51": [7.14, 7.32, 10.41], "O52": [2.18, 6.82, 8.85], "O53": [2.77, 11.89, 0.25], "O56": [5.24, 3.92, 9.7], "O60": [7.23, 3.59, 7.52], "O61": [6.2, 3.89, 0.63], "O63": [3.35, 9.58, 1.13], "O65": [0.68, 3.84, 8.22], "Si74": [-0.07, 2.42, 8.29], "Si75": [5.67, 4.09, 4.16], "Si76": [7.46, 8.93, 2.07], "Si77": [8.89, 4.56, 4.47], "Si82": [3.03, 6.82, 7.29], "Si83": [7.31, 6.88, 7.49], "Si84": [8.63, 3.15, 6.9], "Si85": [0.4, 9.56, 4.79], "Si87": [7.59, 0.58, 5.62], "Si88": [4.2, 7.0, 4.21], "Zr96": [5.28, 4.17, 7.81], "Zr98": [0.55, 5.54, 9.16], "Zr100": [4.79, 11.11, 1.17], "Zr101": [10.32, 8.14, 7.33], "Zr103": [5.42, 8.19, 9.47], "Zr104": [6.33, 4.78, -1.1], "Zr107": [7.1, 6.82, 3.94], "B109": [1.11, 7.18, 6.54]}}]}